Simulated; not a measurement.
{"molecule": "Hf(SH)", "what": "The cross section and rate for the ionisation of (sulfanyl)hafnium by electrons, with its polarisability, in the gas", "formula": "HHfS", "ligands": {"SH": "sulfanyl"}, "about": "Each species is calculated as one molecule in vacuum, in its lowest form found. Molecules are chosen to fill series, and some have never been made.", "series": ["The ions of M(SH), in the gas", "The ions of HfX, in the gas", "The ions of Hf(SH)ₙ, in the gas"], "method": {"structure": "The lowest form found of the neutral, a doublet, from starts that the learned potential OrbMol-v2 proposed. It was relaxed in ωB97X-D3(BJ), in PySCF.", "cross_section": "The binary-encounter-Bethe (BEB) model of Kim and Rudd (Phys. Rev. A 50, 3954), a formula with no fitted constant, on the binding and kinetic energies of Hartree–Fock orbitals from PySCF 2.15.1. Those are in def2-TZVP. The level with the largest share (71%) of the orbital that ωB97X-D3(BJ)'s ion lacks is moved to ωB97M-V's vertical ionisation energy, as is any that lies above that, and the others keep Hartree–Fock's energies, which are often too deep. The rates depend strongly on those levels, so they're rougher than the peak. It's the total over all the ions that a collision gives, but leaves out excitation followed by autoionisation. Orbitals of like energies are listed together. Atoms beyond Ne have that basis uncontracted, and SBKJC core potentials, after Huo and Kim (Chem. Phys. Lett. 319, 576). Ionisation from those cores is left out.", "on_G₀W₀'s_levels": "The same sum, on ωB97X-D3(BJ)'s orbitals in that basis, with their binding energies from PySCF's G₀W₀ (density-fitted, by analytic continuation), and with no level moved. Each estimates a band of the photoelectron spectrum, without spin–orbit coupling, though beyond about 20 eV a real band often breaks up into satellites. Levels that DFT puts deeper than 40 eV only keep DFT's energies, and are marked so. A level's make-up is Löwdin's, in the free atoms' orbitals. Each spin has levels of its own, which only roughly stand for the ion's multiplets.", "dipole_and_polarisability": "ωB97M-V without its VV10 term, in PySCF, with all electrons in x2c-TZVPPall and diffuse functions. The polarisability is the electronic part alone, from the dipole in small static fields."}, "checks_against_measurements": ["On 1 measured peak cross section of a transition metal's compound, BEB on Hartree–Fock's levels is off by 0.30 Å² (2.0%), but that is too few to judge. BEB on G₀W₀'s levels is off by 9.7%.", "The rates, and the cross sections away from the peak, aren't checked.", "On 23 measured first photoelectron bands of transition metals' compounds (mostly closed shells), G₀W₀ is off by a mean of 0.25 eV (2.6%) and at most 0.7 eV, which passes the limit of 5% that was set beforehand. Their deeper levels aren't checked.", "On 16 measured polarisabilities (of hydrides, halides, three metallocenes and OsO4), ωB97M-V is off by a mean of 0.31 Å³ (3.6%), which passes the limit of 6% that was set beforehand, as do its trends. It had no case like this one, so this counts as unchecked."], "doubts": ["Some of these results are doubtful; see the notes after them."], "vertical_ionisation_energy_eV": {"ωB97M-V": 6.78, "PBE0-D3(BJ)": 6.72, "r²SCAN-D4": 6.65, "B2GP-PLYP-D3(BJ)": 6.72, "CCSD(T)": 6.83}, "Hartree–Fock_orbitals_[binding_eV,kinetic_eV,electrons]": [[6.6, 10.7, 1, "moved to the ionisation energy"], [7.7, 16.0, 1], [8.3, 33.9, 1, "moved to the ionisation energy"], [10.5, 17.2, 2], [11.7, 20.4, 2], [14.7, 18.4, 2], [25.7, 12.8, 2], [44.0, 44.2, 2], [45.3, 43.4, 2], [46.0, 43.0, 2], [81.9, 33.1, 2]], "BEB_cross_section_Å²": {"8 eV": 0.63, "10 eV": 1.88, "12 eV": 3.19, "15 eV": 5.11, "20 eV": 7.51, "30 eV": 9.8, "50 eV": 10.7, "70 eV": 10.4, "100 eV": 9.45, "200 eV": 6.9, "500 eV": 3.82, "1000 eV": 2.27}, "its_peak": {"eV": 50, "Å²": 10.7}, "BEB_rate_coefficient_for_Maxwellian_electrons_m³_per_s": {"kT = 2 eV": {"value": 2e-15, "with_the_methods'_highest_and_lowest_ionisation_energies": [2e-15, 2.1e-15]}, "kT = 3 eV": {"value": 9e-15, "with_the_methods'_highest_and_lowest_ionisation_energies": [8.9e-15, 9.5e-15]}, "kT = 5 eV": {"value": 3.5e-14, "with_the_methods'_highest_and_lowest_ionisation_energies": [3.5e-14, 3.6e-14]}, "kT = 10 eV": {"value": 1.2e-13, "with_the_methods'_highest_and_lowest_ionisation_energies": [1.2e-13, 1.2e-13]}}, "on_G₀W₀'s_levels": {"G₀W₀_levels_[binding_eV,kinetic_eV,electrons,make-up]": [[6.6, 32.7, 1, "92% Hf 5d"], [6.8, 12.9, 1, "80% Hf 6s"], [7.4, 15.7, 1, "72% Hf 6s, 22% Hf 5d"], [10.1, 17.7, 2, "88% S 3p"], [11.2, 20.6, 2, "80% S 3p"], [13.9, 18.5, 2, "56% S 3p, 25% H 1s"], [21.9, 12.9, 2, "71% S 3s"], [40.8, 43.9, 2, "100% Hf 5p", "DFT's"], [41.6, 43.4, 4, "100% Hf 5p", "DFT's"], [73.7, 33.7, 2, "99% Hf 5s", "DFT's"]], "BEB_cross_section_Å²": {"8 eV": 0.694, "10 eV": 1.96, "12 eV": 3.44, "15 eV": 5.5, "20 eV": 7.99, "30 eV": 10.5, "50 eV": 11.4, "70 eV": 11.1, "100 eV": 10.1, "200 eV": 7.33, "500 eV": 4.05, "1000 eV": 2.4}, "its_peak": {"eV": 50, "Å²": 11.4}, "BEB_rate_coefficient_for_Maxwellian_electrons_m³_per_s": {"kT = 2 eV": 2.1e-15, "kT = 3 eV": 9.7e-15, "kT = 5 eV": 3.8e-14, "kT = 10 eV": 1.3e-13}, "agreement": "Its first level, at 6.59 eV, is 1% below ωB97M-V's vertical ionisation energy without its spin–orbit shift. Its peak is 7% above that on Hartree–Fock's levels, and its rate at kT = 3 eV is 7% above theirs."}, "in_ωB97M-V": {"dipole_moment_D": 1.9, "mean_polarisability_Å³": 15.9}, "atoms_in_ωB97X-D3(BJ)_Å": "Hf 0.000 0.000 0.000; S -1.349 1.303 -1.478; H -0.229 1.872 -1.978", "notes_on_the_results": {"doubts": ["In the reference determinant of B2GP-PLYP-D3(BJ), Hf(SH) is a mixture of spins (⟨S²⟩ is 0.94, against 0.75 for a pure doublet), which makes B2GP-PLYP-D3(BJ) less sure.", "In ωB97M-V, Hf(SH)⁺ at the neutral's structure is a mixture of spins (⟨S²⟩ is 0.41, against 0.00 for a pure singlet), and no energy is corrected for that."]}, "run_times": ["ωB97X-D3(BJ) relaxations of a neutral species, with its vibrations, and its single points in four functionals and with spin–orbit coupling, and its ions at that structure, its Hartree–Fock orbitals and its dipole in small fields, in PySCF (3 atoms): 565 s on 4 vCPUs (AMD EPYC).", "ωB97X-D3(BJ) single points of a neutral and its cation, with the neutral's Hartree–Fock orbitals and G0W0 levels, in PySCF (3 atoms): 43 s on 4 vCPUs (AMD EPYC)."]}